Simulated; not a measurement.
{"formula": "LaMnGe2", "space_group": "Cmcm", "property": "relaxed structure and formation energy", "method": {"name": "r²SCAN", "program": "dft", "known_error": "On magnetic metals in our tests, it missed measured formation enthalpies by 0.08 eV per atom and volumes by 2% on average. Its competing phases and elements may have used any of our builds. Put on one zero, their energies agreed within 0.13 meV per atom in nine of ten, but about one magnetic run in fifty ended in another state."}, "notes": ["A learned potential took the relaxation's first steps, and DFT finished it. No distortion of lower symmetry was looked for, except any that an order of spins or orbitals brings, so the crystal may be unstable against one.", "The hull is built from a list of measured and predicted phases of these elements, in the same method. Most of those were relaxed by a learned potential and then loosely by DFT, which in a few left the potential's cell as it was.", "In our tests the cohesive energies of 22 transition metals missed by 0.4 eV per atom on average, and a compound carries its elements' errors in proportion.", "The states at the Fermi level are averaged over about 0.1 eV.", "A label such as Ge1 counts that element's sites, in the structure's order.", "The formation energy is relative to double hcp La, antiferromagnetic δ-Mn (lower in r²SCAN than its usual form) and diamond Ge.", "r²SCAN can give a metal moments that are too large, or that the real one lacks, and can choose the wrong order."], "structure": {"cell": {"a": 4.288, "b": 18.602, "c": 4.265}, "sites": [["La", "4c", 0, 0.0994, 0.25], ["Mn", "4c", 0, 0.751, 0.25], ["Ge", "4c", 0, 0.3246, 0.25], ["Ge", "4c", 0, 0.4647, 0.25]], "relaxed_in": "r²SCAN", "before_relaxation": {"source": "a calculated one, made by putting other elements into a structure from the Materials Project or the Crystallography Open Database and relaxing it with the learned potential PET-OMat", "space_group": "Cmcm", "cell": {"a": 4.209, "b": 18.646, "c": 4.15}, "sites": [["La", "4c", 0, 0.1034, 0.25], ["Mn", "4c", 0, 0.7504, 0.25], ["Ge", "4c", 0, 0.3179, 0.25], ["Ge", "4c", 0, 0.4619, 0.25]]}}, "values": {"formation_energy_eV_per_atom": -0.679, "energy_above_hull_meV_per_atom": 15, "cohesive_energy_eV_per_atom": 4.41, "band_gap_eV": 0.0, "states_at_fermi_level_per_eV_per_atom": 0.37, "unenhanced_sommerfeld_coefficient_mJ_per_K2_per_mol_of_atoms": 0.87, "density_g_per_cm3": 6.62, "volume_Å3_per_atom": 21.26, "magnetic_order": "antiferromagnetic", "kind_of_order_is_decided_in_this_method": true, "net_moment_μB_per_formula_unit": 0.0, "dimensions_of_bonding": 3, "is_polar": false, "nearest_neighbours_Å": {"Ge–Ge": 2.5, "Mn–Ge": 2.54, "La–Ge": 3.25}, "neighbours": {"La": "10 Ge (4 at 3.25, 2 at 3.30 and 4 at 3.34 Å) and 4 Mn (2 at 3.51 and 2 at 3.54 Å)", "Mn": "4 Ge (2 at 2.54 and 2 at 2.55 Å), 4 Mn at 3.02 Å and 4 La (2 at 3.51 and 2 at 3.54 Å)", "Ge1": "4 Mn (2 at 2.54 and 2 at 2.55 Å), 1 Ge at 2.61 Å and 4 La at 3.34 Å", "Ge2": "3 Ge (2 at 2.50 and 1 at 2.61 Å) and 6 La (4 at 3.25 and 2 at 3.30 Å)"}, "lowest_mixture_of_other_formulas": [{"formula": "LaMn2Ge2", "space_group": "I4/mmm", "share_of_atoms": 0.625, "formation_energy_eV_per_atom": -0.653, "structure_is_from": "the Materials Project"}, {"formula": "La6Ge11", "space_group": "P2_1/c", "share_of_atoms": 0.354, "formation_energy_eV_per_atom": -0.808, "structure_is_from": "the Materials Project"}, {"formula": "Ge", "share_of_atoms": 0.021}], "energy_above_that_mixture_meV_per_atom": 15}, "notes_on_the_results": {"notes": ["Another structure of this formula, one from Alexandria in space group Pnma, lies 33 meV per atom above the crystal."]}, "run_times": {"relaxation_and_ground_state": ["The learned potential PET-OMat, first guess at the structure, which DFT may not use (8 atoms): 8 s on 4 vCPUs (Intel Xeon).", "r²SCAN single point, 11 runs (spin-polarised): from 11 s (8 atoms, 60 k-points) to 2.5 min (8 atoms, 540 k-points) on 4 vCPUs, summing to 7.6 min.", "r²SCAN single point, 2 runs (16 atoms, spin-polarised, light settings): 12 s (160 k-points) and 19 s (168 k-points) on 16 vCPUs (Intel Xeon).", "r²SCAN single point, 2 runs (16 atoms, spin-polarised): 3 s (256 k-points) and 4 s (192 k-points, light settings) on one H100 GPU.", "r²SCAN relaxation, 2 runs (8 atoms, spin-polarised, 7 steps): 71 s (270 k-points) and 2.5 min (280 k-points) on 4 vCPUs (Intel Xeon).", "r²SCAN relaxation (16 atoms, 140 k-points, spin-polarised, 6 steps): 4 s on one H100 GPU.", "r²SCAN single point with band energies (16 atoms, 256 k-points, bands at 156 k-points, spin-polarised): 43 s on 16 vCPUs (AMD EPYC).", "Together these used 65 vCPU-minutes and 11 s of an H100."]}}